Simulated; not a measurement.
{"formula": "Zr4Os2C", "space_group": "Fd-3m", "property": "Bader charges", "method": {"name": "r²SCAN, with Bader's analysis of the density", "program": "our DFT code", "known_error": "In our tests on over 100 crystals, our DFT code's and VASP's mean charges of an element differed by 0.01 e in the median, and by about 0.3 e at most, in perchlorates, where our DFT code's match a calculation with all the electrons."}, "notes": ["Sites are numbered by element in the order of the structure's list, and are given only where an element's atoms differ by 0.05 e or more.", "A Bader charge is not an oxidation state: in a salt it's usually smaller, and in an alloy it also counts how the atoms share the space.", "Our own script averages the atoms' charges, and gives any maximum of the density on a bond between two like atoms of a non-metal or metalloid to those atoms.", "Electrons between the atoms, as in an electride, count as an atom's unless the density has a maximum there.", "The values leave out spin–orbit coupling."], "values": {"mean_charges_e": {"Zr": 1.56, "Os": -2.06, "C": -2.13}, "charges_of_unlike_sites_e": {"Zr1": 1.32, "Zr2": 1.64}, "mean_basin_volumes_Å3": {"Zr": 13.7, "Os": 25.7, "C": 14.6}}, "structure": {"origin_choice": 2, "cell": {"a": 12.46}, "sites": [["Zr", "16c", 0, 0, 0], ["Zr", "48f", 0.4379, 0.125, 0.125], ["Os", "32e", 0.209, 0.209, 0.209], ["C", "16d", 0.5, 0.5, 0.5]], "relaxed_in": "r²SCAN", "starting_structure": "a calculated one from the Materials Project"}, "ground_state": {"method": "r²SCAN", "program": "our DFT code", "energy_above_hull_meV_per_atom": 97, "magnetic_order": "none"}, "run_times": {"this_property": ["Our DFT code, r²SCAN single point with Bader charges (28 atoms, 6×6×6 k-mesh): 16 s on 16 vCPUs (AMD EPYC)."]}}